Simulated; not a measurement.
{"formula": "CoRh4Zn2Ge", "space_group": "P4/mmm", "property": "magnetocrystalline anisotropy and orbital moments", "method": {"name": "r²SCAN with spin–orbit coupling, in the projected form, by second variation, summed by tetrahedra", "program": "dft", "known_error": "On 20 ferromagnetic metals in our tests, given their measured structures and orders, it had the measured easy direction for 16 and the anisotropy constant within a factor of two for 10, but another order can reverse its sign. r²SCAN has no unique form for spins that can tilt. On 60 random magnets with small cells, in the DFT code but with smearing, older PAW data and coarser k-meshes, the spin–orbit part in its multicollinear form, which we trust less, differed from the projected form's by a median of 21%, and had the other sign for 6. In the projected form, second variation came within 10% of self-consistent runs for 56 of the 58 of those that had both."}, "notes": ["The anisotropy field is 2K/M, the magnetic hardness is √(K/μ₀M²), and the bound on the energy product is for a coercivity as large as that field.", "The anisotropy is for 0 K, and includes the dipolar energy. We haven't tested the orbital moments against measurements.", "The remaining notes are on the crystal's structure and ground state.", "r²SCAN puts the magnetic metals Cr, Fe and Co too low in energy beside many of their compounds, so one that has been made can seem unstable, most of all where that element is among its competing phases.", "r²SCAN can give a metal moments that are too large, or that the real one lacks, and can choose the wrong order."], "structure": {"cell": {"a": 4.224, "c": 5.935}, "sites": [["Co", "1a", 0, 0, 0], ["Rh", "4i", 0, 0.5, 0.2541], ["Zn", "1b", 0, 0, 0.5], ["Zn", "1c", 0.5, 0.5, 0], ["Ge", "1d", 0.5, 0.5, 0.5]], "relaxed_in": "r²SCAN", "starting_structure": "a calculated one from the Open Quantum Materials Database"}, "values": {"anisotropy_constant_MJ_per_m3": 0.49, "anisotropy_energy_meV_per_magnetic_atom": 0.32, "easy_axis": "c", "direction_is_clear_of_the_k_point_error": true, "anisotropy_field_T": 3.3, "magnetic_hardness_parameter": 2.08, "bound_on_the_energy_product_kJ_per_m3": 28, "spin_magnetisation_T": 0.38, "orbital_moments_μB": {"spins along c": {"Co": 0.091, "Rh": 0.015}, "spins along a": {"Co": 0.099, "Rh": 0.011}}}, "ground_state": {"method": "r²SCAN", "program": "dft", "energy_above_hull_meV_per_atom": 48, "magnetic_order": "ferromagnetic"}, "notes_on_the_results": {"notes": ["Spin–orbit coupling is added to the collinear state by second variation. In r²SCAN the spin moments within atomic spheres are Co 2.36, Rh 0.31 μB. The magnetic atoms are taken to be those of Co.", "The easy axis is c. Spins at right angles to it, along a, cost 0.322 meV per magnetic atom more, so K = 0.49 MJ/m³, to within about 0.04 from the k-points and how they are summed.", "In meV per magnetic atom, the energy along a less that along c is made of +0.334 from spin–orbit coupling in second variation with smearing, −0.006 from removing the smearing and −0.007 from the dipolar fields between the atoms (without a sample's shape). Half the change in each element's spin–orbit energy is Co −0.655, Rh +0.944, Zn +0.026, Ge −0.007. That splits what two elements cause together equally between them, and would add up to the first part if second order were exact.", "Orbital moments are means over a site's atoms, projected on orthogonalised (Löwdin) atomic orbitals, in second variation, and positive where parallel to the atom's spin.", "The dipolar part is summed over the spin density of the run without spin–orbit coupling. It leaves out each atom's field on itself, taking an atom to be all the points that lie nearest to it.", "In its projected form, r²SCAN sees the spin density only along the direction that is being tested, so a tilt of the spins away from that direction has no exchange field.", "By the DFT code's own check, the state without spin–orbit coupling may be unstable. No lower one was sought, and it could have another anisotropy.", "The finest k-mesh has 4,536 points. The directions' energies are summed on it by tetrahedra, which have no smearing but converge more slowly with the k-mesh. The density, the spin and orbital moments and the elements' shares have a Gaussian smearing of 0.1 eV. The PAW data and the cutoff, of 561 eV, are the defaults of the DFT code."]}, "run_times": {"this_property": ["r²SCAN single point (8 atoms, 567 k-points, spin-polarised): 53 s on 4 vCPUs (Intel Xeon).", "NumPy and SciPy, dipolar sum over the spin density: 7 s on 4 vCPUs (Intel Xeon).", "r²SCAN single point with force-theorem magnetic anisotropy, continued from the converged state (8 atoms, 567 k-points, 4,536-point k-mesh for the non-self-consistent bands, spin-polarised): 5.3 min on 4 vCPUs (Intel Xeon).", "Together these used 25 vCPU-minutes."]}}